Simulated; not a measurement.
{"formula": "BiVO4", "space_group": "I4_1/a", "property": "point defect", "of": {"defect": "O vacancy"}, "method": {"name": "DD-RSH-CAM supercell at one k-point, with the atoms held where r²SCAN left them after a search in PBEsol, and corrected for its size", "program": "VASP 6.6.1, with our DFT code for the band gap and the permittivities, and pydefect 0.10.1 for the correction", "known_error": "Seven anion vacancies' levels were 0.2 eV from measured ones on average."}, "notes": ["Only the nearest neighbours are listed, so longer bonds may be left out.", "The remaining notes are on the crystal's structure and ground state.", "With spin–orbit coupling a gap in r²SCAN is usually too narrow, so it needn't be nearer the real one than the gap without."], "caution": "Some of these results are doubtful; see the notes after them.", "structure": {"origin_choice": 2, "cell": {"a": 5.121, "c": 11.621}, "sites": [["Bi", "4a", 0, 0.25, 0.125], ["V", "4b", 0, 0.25, 0.625], ["O", "16f", 0.1391, 0.0011, 0.7037]], "relaxed_in": "r²SCAN", "starting_structure": "a calculated one from the Materials Project"}, "values": {"host_band_gap_eV": 3.9, "stable_charges": [2, 1, 0], "further_charges_may_be_stable": true, "transition_levels": [{"charges": "+2/+1", "above_valence_band_eV": 1.89, "below_conduction_band_eV": 2.01}, {"charges": "+1/0", "above_valence_band_eV": null, "below_conduction_band_eV": null}]}, "ground_state": {"method": "r²SCAN", "program": "our DFT code", "energy_above_hull_meV_per_atom": 0, "magnetic_order": "none"}, "notes_on_the_results": {"notes": ["Charges from +2 to 0 were calculated, in a supercell of 60 atoms whose images lie 10.0 Å apart. There, at one mean-value k-point, away from Γ, VASP relaxed seven defect structures with PBEsol, and then, with r²SCAN, the best at each charge that the defect held. A relaxation stops, often at its first step in the second functional, once it is predicted to gain under 4 meV more in the first or 8 meV in the second, and that gain is counted. One that runs out of steps may have up to 50 meV left. The size correction (after Kumagai and Oba) uses a static permittivity of 67 to 90 by axis. Of two sites it is on the one that is lowest at a charge of +2, by 1.18 eV in PBEsol. Its other charges were started only there, and on another site its levels may differ.", "VASP then ran DD-RSH-CAM on five of the defect's structures and on the perfect cell, with the atoms held. Those are the states that were stable in r²SCAN or might become so, and the hybrid hasn't tested any other charge. The valence-band top is the perfect cell's highest level, moved by r²SCAN's step from its k-point to the true top, and the gap of 3.9 eV is DD-RSH-CAM's by our DFT code. These values leave out spin–orbit coupling, which narrows the ground state's gap by 0.14 eV. DD-RSH-CAM's share of exact exchange falls from 100% at short range to 16% at long range, which is the inverse of the crystal's electronic permittivity, and is half way between at 0.4 Å. Where a band edge is made of d levels whose shell isn't full, DD-RSH-CAM's gap can be far too wide: by 1 to 3 eV in the monoxides from MnO to NiO (Liu et al., 2020, J. Phys.: Condens. Matter 32, 015502). In our tests it is 0.7 eV too wide in TiO₂, whose shell is empty, and in LiCoO₂, whose cobalt has no moment, it is 6.5 eV where HSE06 gives 4.2.", "As the Fermi level rises through the gap, the defect's charge goes from +2 to +1, then 0. (+2/+1) lies 1.89 eV above the valence-band top and 2.01 eV below the conduction-band bottom. (+1/0) isn't settled: at a charge of 0, a further electron may well be held like the one before it, but this method can't show by how much. It isn't known whether the defect can turn negative.", "Counting from the valence-band top, the study from r²SCAN's energies, in HSE06's gap of 3.3 eV, has (+2/+1) at 2.50 eV; (+1/0) not settled. That puts (+2/+1) 0.79 eV below HSE06's conduction-band bottom.", "At a charge of +2, one O atom nearby moves 2.6 Å, into the empty site (so that the vacancy is then on that atom's site), and then has 1 V at 1.69 Å. At a charge of +1, with one unpaired electron and 90% of the atoms' spin on one V, one O atom nearby moves 2.7 Å, into the empty site (so that the vacancy is then on that atom's site), and then has 1 V at 1.71 Å.", "At a charge of +1, DD-RSH-CAM leaves a force of 1.4 eV/Å, net of any in the perfect cell, on an atom, so that state might gain up to some tenths of an eV by relaxing.", "These further numbers aren't settled. Another state at a charge of 0 isn't counted, since a carrier has a wide orbital, which in so small a cell gains too much by exchange with itself. If it is counted, then by DD-RSH-CAM's own states, at +2, +1 and 0, (+1/0) lies 1.31 eV inside the conduction band. The energy of so spread an electron depends on the cell. At its one k-point, the perfect crystal's lowest empty level lies 0.11 eV above the conduction-band bottom, and the electron gains up to 0.31 eV by exchange with itself.", "The remaining notes are on the crystal's structure and ground state.", "The crystal's relaxation began in space group C2/c with 12 atoms in the primitive cell, and ended within 0.03 Å of the higher symmetry of space group I4_1/a.", "Without spin–orbit coupling, a wide gap in r²SCAN of an oxide of Bi is typically within about 10% of the measured edge of absorption."]}, "run_times": {"this_property": ["Our DFT code, r²SCAN DFPT permittivity and Born charges with their ground state (12 atoms, 96 k-points, further k-points of its own for the field's response): 16 s on 16 vCPUs (AMD EPYC).", "Our DFT code, RPA@r²SCAN dielectric matrix at one q-point with its ground state (12 atoms, 6 k-points, 636 empty bands, 150 eV screening cutoff): 9 s on 16 vCPUs (AMD EPYC).", "Our DFT code, DD-RSH-CAM single point (12 atoms, 75 k-points): 45 s on 16 vCPUs (AMD EPYC).", "Our DFT code, DD-RSH-CAM's screened stand-in single point with band energies (12 atoms, 75 k-points, bands at 7 k-points): 94 s on 16 vCPUs (AMD EPYC).", "Our DFT code, r²SCAN single point, 2 runs (12 atoms): 6 s (75 k-points) and 16 s (256 k-points) on 4 vCPUs (AMD EPYC).", "Our DFT code, r²SCAN single point with band energies (12 atoms, 75 k-points, bands at 125 k-points): 9 s on 16 vCPUs (AMD EPYC).", "Our DFT code, r²SCAN single point with band energies (12 atoms, 128 k-points, bands at 4 k-points): 12 s on 4 vCPUs (AMD EPYC).", "Our DFT code, HSE06 single point with band energies (12 atoms, 75 k-points, bands at 7 k-points): 92 s on 16 vCPUs (AMD EPYC).", "Our DFT code, r²SCAN DFPT Γ-point phonons, permittivity and Born charges with their ground state (12 atoms, 96 k-points, further k-points of its own for the field's response): 28 s on 16 vCPUs (AMD EPYC).", "Our DFT code, r²SCAN DFPT Γ-point phonons with their ground state (12 atoms, 384 k-points): 54 s on 16 vCPUs (AMD EPYC).", "pydefect, finite-size charge corrections, 13 runs: 2 to 3 s each on 4 vCPUs, summing to 28 s.", "Its runs, timed or not, include those on the perfect crystal, and the semilocal search for the defect's structures."]}}